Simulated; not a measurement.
{"fragment": "OSiO", "formula": "SiO2", "face": "Al₃Ti(110)", "about": "Part of a survey of atoms and small clusters of C, B, Si and P, some with N or O, which a precursor or co-reactant might leave in the thermal atomic layer deposition of Al3Ti on itself. The slab was cut from the crystal at rev-vdW-DF2's lattice (a = 3.833, c = 8.610 Å), and is 8.1 Å thick, with its lowest 57% of atoms held and Al outermost. In rev-vdW-DF2 it had the lowest surface energy of 23 endings of 9 low-index faces that aren't polar, each in its smallest cell, at chemical potentials midway between those of the film's equilibria with its two neighbouring solids. In rev-vdW-DF2's tests of this slab with Cl, CO and an adatom, a finer k-mesh than the energies' moved an energy of adsorption by up to 0.03 eV (1.9%), a wider cell (where the site was the same) by 0.007 eV (0.5%), and more held layers by 0.07 eV (4.5%), where the percentages are of those energies' mean size.", "method": "Plane-wave PAW DFT. rev-vdW-DF2 made the structures and vibrations, from starts that learned potentials proposed, and r²SCAN+rVV10, optB88-vdW and RPBE are single points on those structures. optB88-vdW is close kin to rev-vdW-DF2, so their agreement shows little, and RPBE has no dispersion, so it binds large fragments too weakly. A star marks what is adsorbed. Each fragment is alone in its cell on a clean face, where a film that grows is crowded and rough. Energies are electronic, with no zero-point energy unless they say so. The slab is Al66Ti18, with its lowest 48 atoms held, in a cell of 1.40 nm² by 22.5 Å, with a dipole correction. Its k-mesh is 2×2 shifted for structures and 3×3 shifted for energies, which are extrapolated from a Gaussian smearing of 0.2 eV. Each energy had a search for lower electronic states. rev-vdW-DF2's also tested for a magnet, and the other methods have spin only where it found one. Free molecules and solids were relaxed in rev-vdW-DF2 too, in cells and meshes of their own, and each method has one cutoff for them and the slab. Atoms count as bonded within 1.22 times the sum of their covalent radii plus 0.1 Å, and hollows of different stacking aren't told apart. Wavenumbers are with the slab held still, so by the reduced mass the stretch of a bond to one of its atoms is too low, by up to about half where that atom is much the lighter.", "search": "The learned potential PET-MAD relaxed 112 starts, which were made by docking it at random sites. It then tried 64 changes to the lowest. Another learned potential relaxed 144 more starts. DFT relaxed 5 of the proposed structures.", "known_errors": ["Against 9 binding energies of H, O and small molecules on Ru, Rh and Ir, derived from measurements, the mean absolute error was 0.33 eV (29% of the mean size) in rev-vdW-DF2, 0.49 (43%) in r²SCAN+rVV10, 0.33 (29%) in optB88-vdW and 0.29 (25%) in RPBE. In rev-vdW-DF2, all of them were too strong. RPBE's error is mostly that of NH₃ and two alkanes, which it binds too weakly or not at all. In rev-vdW-DF2, 7 differences between them of over 0.2 eV (0.61 on average) were 25% off, and 100% had the right sign. So rev-vdW-DF2 missed our pass mark (0.2 eV and 25%, with differences under 50% off and 85% right in sign). Trends between faces are barely tested. No measured case had a halogen, a precursor or a large ligand, or was on Mo or a compound.", "No measured case had B, Si, P, a bare cluster or a C–C scission, and the error in an energy of formation grows with each atom.", "A random 75 early fragments were searched again, about three times as hard and from another seed. In rev-vdW-DF2 that found a state over 0.1 eV lower (3% of a mean formation energy) in 6 of them, by at most 0.8 eV. The larger ones among them had had about 50 to 65 starts on PET-MAD, where later ones have 112."], "first_starts_that_became_something_else_on_PET-MAD": {"2 O* + Si*": 1}, "formation_energy_eV": {"reaction": "2 H2O(g) + SiH4(g) → OSiO* + 4 H2(g)", "rev-vdW-DF2": -3.02, "r²SCAN+rVV10": -2.89, "optB88-vdW": -3.18, "RPBE": -1.87, "range": "1.31 eV, 48% of their mean size (0.29 eV without RPBE)", "signs": "agree"}, "in_rev-vdW-DF2": {"bonded": "O to 2 Al (×2); Si to 3 Al and 1 Ti", "bonds_to_the_slab_Å": {"O1–Al(s)": [1.91, 1.93], "Si2–Ti(s)": [2.41], "Si2–Al(s)": [2.57, 2.71, 2.83], "O3–Al(s)": [1.88, 1.89]}, "own_bonds_Å": {"O1–Si2": 1.74, "Si2–O3": 1.79}, "bader_charge_e": -2.61, "bader_charges_e": {"O1": -1.74, "Si2": 0.86, "O3": -1.73}, "work_function_eV": {"clean": 4.3, "with_it": 4.18}, "d_band_centre_of_the_bonded_atoms_when_clean_eV": 1.23, "largest_move_of_a_slab_atom_Å": 1.57, "wavenumbers_cm-1": "194 211 261 315 356 383 539 574 660", "poses_and_their_eV_above_it_on_the_structures_mesh": [["O to 2 Al (×2); Si to 3 Al and 1 Ti", 0.0], ["O to 1 Al (×2); Si to 3 Al and 1 Ti", 0.07], ["O to 2 Al; Si to 2 Al and 1 Ti; O to 2 Al and 1 Ti", 0.17], ["O to 2 Al and 1 Ti (×2); Si to 3 Al and 1 Ti", 0.21], ["O to 1 Al; Si to 4 Al and 1 Ti; O to 2 Al", 0.27]], "structure_Å": "O1 0.00 0.00 1.17; Si2 1.46 0.75 0.61; O3 2.32 -0.69 1.21; Al(s) 0.80 -1.72 0.81; Al(s) -1.49 -0.31 0.02; Ti(s) 2.44 1.86 -1.29; Al(s) -0.29 1.90 -1.30; Al(s) 3.79 -0.52 0.04"}, "notes_on_the_results": {"doubts": ["It moves an atom of the slab by 1.57 Å, so it doesn't simply lie on the face as that was cut."]}, "run_times": ["a search for a fragment's poses with the learned potential PET-MAD (87 atoms): 382 s on 16 vCPUs (AMD EPYC).", "relaxations with a learned potential, and not DFT (87 atoms): 13 s on one shared H100.", "rev-vdW-DF2 relaxation of a slab, 6 runs (84 to 87 atoms): 22 to 208 s each on 16 vCPUs (AMD EPYC, Intel Xeon).", "rev-vdW-DF2 single point on a slab, with a search for lower electronic states, 4 runs (84 to 87 atoms): 23 to 285 s each on 16 vCPUs (AMD EPYC, Intel Xeon).", "r²SCAN+rVV10 single point on a slab, with a search for lower electronic states, 2 runs (84 to 87 atoms): 89 to 110 s each on 16 vCPUs (AMD EPYC).", "optB88-vdW single point on a slab, with a search for lower electronic states, 2 runs (84 to 87 atoms): 33 to 43 s each on 16 vCPUs (AMD EPYC).", "RPBE single point on a slab, with a search for lower electronic states, 2 runs (84 to 87 atoms): 25 to 31 s each on 16 vCPUs (AMD EPYC).", "rev-vdW-DF2 force constants of an adsorbate by finite differences in the DFT code (87 atoms): 437 s on 16 vCPUs (Intel Xeon)."]}